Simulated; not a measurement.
{"material": "amorphous SiO₂/largely crystalline HfO₂ with an oxide layer of 50% La and 50% Sr", "family": "dipole layers between amorphous silica and largely crystalline hafnia", "design": {"dopant": "La", "codopant": "Sr", "share": 50}, "added_cations_1e14_per_cm2": {"La": 3.63, "Sr": 3.63}, "method": "Learned potentials made this structure. NEP89 quenched the two films, and PET-MAD relaxed them, and then, with every mass set to 25 u, melted the middle of the stack at 5000 K, held it at 3200 K for 4.5 ps, cooled it to 1400 K in 9 ps and then to 100 K, and relaxed it. r²SCAN at 500 eV (PAW, Γ point, dipole correction) then relaxed it for up to 12 steps, towards 0.12 eV/Å. Atoms tagged 0 stayed where the potentials put them, and those tagged 2 moved as one body. The undoped stacks' and crystalline oxides' values were calculated beforehand in the DFT code, with the same PAW files. A threshold shift is the vacuum step of a blank, which is the same stack with a layer of HfO₂, less this stack's.", "check_against_measurements": "This method missed its check: for six elements, differences between mean shifts were 0.32 V off, where 0.25 was allowed and predicting no change gives 0.44. That supports a large change's direction, and not its size. The other quantities are unchecked. Measured with Sr alone, in other stacks: the most negative of five caps of unknown dose (Kirsch et al., Applied Physics Letters, 2008), whose shifts were 0.25 to 0.6 V in size (Sivasubramani et al., VLSI Symposium 2007).", "limits": "There is no silicon channel, gate metal or fixed charge, and the layer was put at the interface by hand. The potentials have no explicit long-range electrostatics. PET-MAD's energies favour large dipoles more than r²SCAN's do, so it probably exaggerates differences between layers. The slab's free faces can set its gap. The melt's height is fixed by an assumed volume for each oxide, which the added thickness mostly repeats.", "note": "This is one small glass. Its step scatters from glass to glass by 0.6 to 1.2 V, depending on the layer, so only the mean of many is a prediction. A state's shares are as the DFT code divides it among the atoms, and another division would give other shares.", "zero_of_the_shifts": "The blank only adds HfO₂ to HfO₂, which should shift nothing, yet its vacuum step lies 0.26 ± 0.05 V from that of the stack with no layer, for an unknown cause. So the zero of these shifts is unsure by about that much, and those from the blank were mostly more negative than the measured ones.", "threshold_shift_of_all_cells_V": {"mean": -0.976, "standard_error": 0.083, "cells": 127, "mean_from_the_stack_with_no_layer": -0.716}, "r2SCAN": {"vacuum_step_hafnia_less_silica_eV": -0.108, "slab_gap_eV": 3.813, "highest_filled_state_shares": {"O": 0.95, "Si": 0.0, "Hf": 0.04, "La": 0.0, "Sr": 0.0}, "lowest_empty_state_shares": {"O": 0.64, "Si": 0.17, "Hf": 0.02, "La": 0.13, "Sr": 0.04}, "threshold_shift_V": -1.891, "largest_force_left_eV_per_angstrom": 0.19, "dopants": {"La": {"effective_coordination_number": 4.46, "oxygen_bond_angstrom": 2.358, "share_of_its_oxygens_on_Si": 0.07, "share_of_its_oxygens_on_Hf": 0.8}, "Sr": {"effective_coordination_number": 5.38, "oxygen_bond_angstrom": 2.478, "share_of_its_oxygens_on_Si": 0.14, "share_of_its_oxygens_on_Hf": 0.81}}, "Si_O_Si_bridges": 46, "oxygens_on_one_Si": 4, "O_O_bonds": 0}, "HSE06_on_that_structure": {"vacuum_step_hafnia_less_silica_eV": -0.167, "slab_gap_eV": 4.841}, "structure_from_the_learned_potentials": {"cell_angstrom": [10.5, 10.5, 29.0], "elements": "O O O O Si O O Si O O O Si O O Si O O Si O O O O O O O O O O Si O Si O Si O O Si O Si O O O O Si O Si O O Si O O Si Si Si O O Si O O O O O Si Si O Si Si O Si Si Si O O O O O O O O O O O Hf Hf O Hf Hf O O O O O O O O O O O O O Hf O Hf O Hf O O O Hf O O O O Hf O O O O O Hf O Hf O Hf Hf Hf Hf Hf Hf Hf Hf O O O Hf Hf O O Hf O O O Hf O Hf O O La La O Sr O O La O Sr O La Sr O Sr O O", "tags": "101111010100111100110011010010011000100010010101010101110000000101001001112111112221212111222121222222121211122211112212112111112122122222221112111111111111111111", "positions_angstrom": [[0.938, 1.793, 9.795], [8.316, 8.392, 5.295], [5.941, 4.097, 15.729], [9.538, 7.142, 15.503], [0.671, 3.176, 10.495], [8.842, 4.736, 12.519], [6.318, 6.711, 5.117], [3.793, 3.616, 10.168], [1.421, 1.264, 5.37], [6.428, 0.757, 10.327], [6.534, 1.057, 5.795], [5.37, 5.598, 5.808], [4.388, 9.696, 10.214], [4.271, 4.79, 9.156], [8.83, 8.802, 11.274], [0.223, 3.044, 12.063], [9.181, 1.003, 5.437], [1.27, 0.757, 8.667], [8.15, 10.037, 12.073], [4.424, 4.194, 11.563], [0.269, 9.429, 5.571], [5.67, 9.144, 5.603], [8.414, 7.44, 12.119], [3.407, 7.447, 8.995], [2.613, 5.385, 7.411], [6.632, 5.559, 11.588], [7.86, 4.992, 7.973], [8.038, 2.604, 7.153], [5.066, 5.674, 11.983], [3.978, 0.631, 5.571], [2.709, 4.539, 6.027], [8.863, 5.991, 10.074], [3.757, 8.168, 10.406], [3.137, 3.019, 6.324], [5.168, 0.045, 7.869], [8.206, 8.943, 8.195], [1.384, 9.891, 9.53], [0.126, 0.5, 5.954], [1.202, 4.577, 5.435], [2.591, 0.856, 7.74], [2.168, 3.835, 10.439], [9.595, 8.329, 7.617], [6.825, 8.054, 5.878], [4.661, 7.084, 11.207], [2.78, 1.459, 6.24], [4.238, 2.043, 9.757], [8.992, 4.563, 5.633], [8.197, 5.892, 11.565], [10.44, 6.802, 5.643], [6.204, 0.841, 13.074], [10.389, 5.257, 6.116], [1.366, 9.639, 11.162], [3.793, 6.082, 8.252], [10.413, 8.931, 11.447], [9.873, 3.763, 9.735], [7.17, 0.881, 11.823], [3.939, 5.173, 5.139], [8.042, 10.459, 7.63], [7.034, 8.044, 7.507], [0.086, 0.824, 7.566], [4.993, 6.322, 7.209], [9.786, 8.22, 6.001], [7.77, 4.099, 6.623], [8.219, 8.835, 9.789], [9.235, 4.966, 8.842], [5.042, 0.549, 9.47], [6.305, 4.276, 5.965], [5.329, 0.082, 6.246], [9.161, 3.115, 12.673], [7.97, 1.132, 6.518], [10.423, 5.112, 7.75], [2.468, 8.405, 11.348], [7.07, 10.042, 16.263], [9.716, 3.606, 20.263], [5.766, 7.099, 23.829], [4.794, 5.657, 17.961], [3.719, 7.364, 16.354], [5.146, 3.56, 19.942], [4.506, 10.028, 15.481], [4.53, 7.084, 20.172], [8.529, 1.848, 22.067], [1.809, 8.845, 23.456], [4.395, 0.096, 22.356], [4.724, 0.078, 20.28], [9.643, 3.598, 22.356], [5.93, 5.456, 19.663], [5.807, 5.342, 21.873], [9.16, 2.612, 14.19], [4.528, 8.961, 18.253], [7.162, 7.15, 20.312], [8.208, 7.094, 23.882], [2.956, 0.095, 23.88], [3.28, 5.346, 22.068], [1.58, 0.298, 19.339], [0.516, 7.098, 23.828], [1.623, 3.37, 19.484], [5.766, 3.595, 23.831], [0.559, 8.844, 21.87], [2.957, 3.595, 23.883], [1.808, 5.345, 23.455], [8.208, 0.095, 23.88], [7.061, 8.844, 23.457], [2.971, 4.778, 15.646], [1.809, 1.843, 23.456], [9.909, 1.724, 17.915], [0.557, 5.346, 21.869], [2.072, 5.715, 18.56], [0.467, 9.111, 19.677], [1.735, 8.319, 18.301], [3.28, 1.847, 22.067], [8.531, 8.845, 22.067], [8.528, 5.346, 22.066], [8.487, 7.084, 18.811], [7.457, 5.34, 18.458], [6.356, 7.16, 15.398], [7.124, 10.453, 19.435], [8.208, 3.597, 23.883], [5.807, 1.837, 21.874], [3.432, 7.195, 18.404], [0.556, 1.837, 21.872], [4.808, 5.684, 15.526], [10.07, 7.112, 20.235], [7.06, 1.844, 23.458], [5.938, 8.877, 19.782], [5.536, 8.65, 16.48], [0.487, 5.098, 19.712], [0.359, 1.856, 19.746], [10.28, 2.101, 15.928], [4.394, 3.597, 22.36], [5.756, 1.612, 19.382], [2.957, 7.095, 23.881], [5.808, 8.843, 21.873], [9.713, 0.156, 20.272], [9.645, 0.096, 22.354], [7.06, 5.345, 23.458], [3.28, 8.846, 22.066], [0.516, 3.597, 23.825], [4.395, 7.097, 22.357], [5.767, 0.097, 23.829], [0.516, 0.096, 23.828], [9.464, 0.19, 15.879], [8.378, 0.227, 17.795], [9.946, 5.742, 18.086], [9.645, 7.096, 22.354], [4.522, 1.574, 17.829], [8.161, 2.196, 11.765], [5.802, 1.684, 15.64], [8.522, 8.874, 14.766], [4.019, 2.084, 14.195], [3.947, 10.391, 13.17], [6.912, 8.14, 18.018], [4.636, 5.805, 13.511], [2.375, 3.267, 14.012], [1.791, 0.292, 12.145], [8.179, 5.013, 16.11], [9.462, 8.928, 18.31], [0.973, 6.197, 16.36], [3.35, 3.665, 17.923], [0.074, 4.11, 15.903], [2.728, 10.471, 17.237], [7.158, 1.864, 17.806], [1.627, 1.717, 15.67]]}, "structure_after_r2SCAN": {"cell_angstrom": [10.5, 10.5, 29.0], "elements": "O O O O Si O O Si O O O Si O O Si O O Si O O O O O O O O O O Si O Si O Si O O Si O Si O O O O Si O Si O O Si O O Si Si Si O O Si O O O O O Si Si O Si Si O Si Si Si O O O O O O O O O O O Hf Hf O Hf Hf O O O O O O O O O O O O O Hf O Hf O Hf O O O Hf O O O O Hf O O O O O Hf O Hf O Hf Hf Hf Hf Hf Hf Hf Hf O O O Hf Hf O O Hf O O O Hf O Hf O O La La O Sr O O La O Sr O La Sr O Sr O O", "tags": "101111010100111100110011010010011000100010010101010101110000000101001001112111112221212111222121222222121211122211112212112111112122122222221112111111111111111111", "positions_angstrom": [[0.961, 1.809, 9.785], [8.316, 8.392, 5.295], [6.311, 4.669, 15.545], [9.672, 7.386, 15.379], [0.666, 3.177, 10.507], [8.891, 4.867, 12.406], [6.318, 6.711, 5.117], [3.782, 3.647, 10.156], [1.421, 1.264, 5.37], [6.46, 0.804, 10.222], [6.534, 1.057, 5.795], [5.37, 5.598, 5.808], [4.329, 9.761, 10.173], [4.279, 4.778, 9.113], [8.771, 8.854, 11.239], [0.213, 3.084, 12.069], [9.181, 1.003, 5.437], [1.27, 0.757, 8.667], [8.198, 10.172, 11.988], [4.378, 4.313, 11.522], [0.269, 9.429, 5.571], [5.67, 9.144, 5.603], [8.281, 7.514, 12.055], [3.398, 7.475, 8.928], [2.613, 5.385, 7.411], [6.659, 5.519, 11.374], [7.86, 4.992, 7.973], [8.038, 2.604, 7.153], [5.133, 5.773, 11.844], [3.978, 0.631, 5.571], [2.709, 4.539, 6.027], [8.915, 6.071, 10.003], [3.753, 8.213, 10.34], [3.137, 3.019, 6.324], [5.168, 0.045, 7.869], [8.206, 8.943, 8.195], [1.329, 9.862, 9.47], [0.126, 0.5, 5.954], [1.202, 4.577, 5.435], [2.591, 0.856, 7.74], [2.16, 3.856, 10.448], [9.595, 8.329, 7.617], [6.825, 8.054, 5.878], [4.747, 7.148, 11.034], [2.78, 1.459, 6.24], [4.225, 2.074, 9.776], [8.992, 4.563, 5.633], [8.192, 5.98, 11.467], [10.44, 6.802, 5.643], [6.167, 1.006, 12.911], [10.389, 5.257, 6.116], [1.31, 9.537, 11.09], [3.793, 6.082, 8.252], [10.363, 8.81, 11.358], [9.87, 3.77, 9.736], [7.182, 0.992, 11.718], [3.939, 5.173, 5.139], [8.042, 10.459, 7.63], [7.034, 8.044, 7.507], [0.086, 0.824, 7.566], [4.993, 6.322, 7.209], [9.786, 8.22, 6.001], [7.77, 4.099, 6.623], [8.143, 8.87, 9.77], [9.235, 4.966, 8.842], [5.036, 0.579, 9.454], [6.305, 4.276, 5.965], [5.329, 0.082, 6.246], [9.132, 3.253, 12.603], [7.97, 1.132, 6.518], [10.423, 5.112, 7.75], [2.422, 8.32, 11.238], [7.303, 10.628, 16.014], [9.96, 4.144, 19.893], [6.002, 7.677, 23.464], [5.079, 6.256, 17.632], [3.96, 7.946, 16.046], [5.398, 4.147, 19.625], [4.677, 10.705, 15.32], [4.774, 7.667, 19.828], [8.765, 2.425, 21.702], [2.045, 9.422, 23.09], [4.631, 0.674, 21.991], [5.009, 0.667, 19.92], [9.878, 4.175, 21.991], [6.174, 6.05, 19.364], [6.043, 5.92, 21.508], [9.011, 2.848, 14.148], [4.751, 9.55, 17.951], [7.449, 7.743, 19.941], [8.444, 7.671, 23.517], [3.192, 0.673, 23.515], [3.516, 5.924, 21.703], [1.823, 0.835, 19.125], [0.751, 7.675, 23.462], [1.885, 3.906, 19.144], [6.002, 4.173, 23.466], [0.794, 9.421, 21.506], [3.193, 4.173, 23.518], [2.044, 5.923, 23.09], [8.444, 0.672, 23.515], [7.297, 9.422, 23.092], [3.296, 5.35, 15.541], [2.045, 2.421, 23.091], [10.334, 2.241, 17.432], [0.793, 5.924, 21.504], [2.332, 6.289, 18.268], [0.666, 9.651, 19.334], [1.972, 8.904, 17.986], [3.515, 2.424, 21.702], [8.767, 9.422, 21.702], [8.764, 5.924, 21.7], [8.729, 7.587, 18.4], [7.722, 5.81, 18.235], [6.476, 7.852, 14.954], [7.37, 10.986, 19.019], [8.443, 4.174, 23.518], [6.043, 2.415, 21.509], [3.662, 7.787, 18.064], [0.792, 2.414, 21.506], [5.173, 6.236, 15.359], [10.306, 7.654, 19.847], [7.295, 2.421, 23.093], [6.198, 9.435, 19.425], [5.719, 9.277, 16.162], [0.769, 5.631, 19.399], [0.602, 2.407, 19.384], [10.666, 2.301, 15.413], [4.63, 4.174, 21.995], [6.085, 2.185, 19.084], [3.193, 7.673, 23.516], [6.043, 9.421, 21.508], [9.901, 0.744, 19.859], [9.881, 0.674, 21.989], [7.296, 5.923, 23.093], [3.515, 9.423, 21.701], [0.752, 4.175, 23.46], [4.63, 7.675, 21.992], [6.003, 0.674, 23.464], [0.752, 0.673, 23.462], [9.782, 0.473, 15.586], [8.692, 0.782, 17.449], [10.219, 6.124, 17.758], [9.881, 7.674, 21.989], [4.883, 2.182, 17.532], [8.166, 2.316, 11.669], [6.105, 2.235, 15.299], [8.662, 9.111, 14.631], [4.316, 2.8, 14.01], [3.697, 11.102, 13.238], [7.105, 8.595, 17.628], [4.735, 5.996, 13.357], [2.675, 4.038, 13.812], [1.635, 0.208, 12.068], [8.609, 4.758, 16.321], [9.671, 9.446, 17.963], [1.202, 6.61, 16.054], [3.696, 4.244, 17.72], [0.594, 4.344, 15.322], [3.016, 11.108, 17.072], [7.585, 2.512, 17.517], [1.948, 1.842, 14.958]]}, "run_times": ["melt and quench of 2 cells with the learned potential PET-MAD, 64 runs (162 atoms): 2,197 to 5,242 s each on 4 vCPUs (AMD EPYC, Intel Xeon).", "r²SCAN relaxation, 128 runs (162 atoms): 117 to 1,333 s each on 16 vCPUs (AMD EPYC, Intel Xeon).", "HSE06 single point, 4 runs (162 atoms): 443 to 691 s each on 16 vCPUs (AMD EPYC)."]}